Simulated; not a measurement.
{"formula": "CeSiBO5", "space_group": "P3_1", "property": "piezoelectric response", "method": {"name": "r²SCAN+U (U = 1 eV on Ce), from the Berry phases and stresses of strained cells, the Born charges and the vibrations at Γ, at 0 K, with those charges from Berry phases, and with the electronic permittivity in HSE06, in its magnetic order", "program": "dft", "known_error": "In our tests of r²SCAN on three crystals like wurtzite, d₃₃ was 2 to 20% from the measured one, and a soft crystal's coefficients, or those whose electrons' and atoms' parts largely cancel, can be much further off; none of those tests was on a magnet."}, "notes": ["Perturbation theory here doesn't take r²SCAN with spin, so the electronic permittivity, on which k² and g rest in part, is HSE06's. In our tests HSE06's electronic permittivity was 5% below the measured one in MnO, and 7 to 25% below PBEsol+U's in four oxides.", "The coefficients are the independent ones of one domain, in Voigt's notation, with x along a and y in the plane of a and b. e is for a held strain, and d for a free crystal. Both change sign in the inverted crystal.", "The remaining notes are on the crystal's structure and ground state.", "In our tests on UO₂, CeO₂ and CeF₃, the gap in r²SCAN+U was about 1 to 3 eV too narrow (against the measured gaps in Chen and Kaltsoyannis, J. Phys. Chem. C 126, 11426, 2022; Lukens et al., Chemical Science, 2023; and Itoh et al., Journal of Luminescence, 2009).", "r²SCAN+U can choose the wrong magnetic order, or give one to a crystal that really has none."], "caution": "The crystal's structure or ground state is in some doubt; see the notes after the results.", "structure": {"cell": {"a": 6.858, "c": 6.698}, "sites": [["Ce", "3a", 0.0006, 0.412, 0], ["Si", "3a", 0.0018, 0.4168, 0.4989], ["B", "3a", -0.0141, 0.8852, 0.0264], ["O", "3a", -0.0057, 0.0535, 0.8912], ["O", "3a", 0.14, 0.3315, 0.3524], ["O", "3a", 0.1484, 0.6035, 0.6631], ["O", "3a", 0.3486, 0.1538, 0.3084], ["O", "3a", 0.5275, 0.3913, 0.6718]], "relaxed_in": "r²SCAN+U (U = 1 eV on Ce)", "starting_structure": "a measured one from the Crystallography Open Database"}, "values": {"largest_longitudinal_e_C_per_m2": 0.29, "largest_longitudinal_d_pC_per_N": 1.8, "largest_shear_d_pC_per_N": 3.3, "size_of_hydrostatic_d_pC_per_N": 1.0, "largest_longitudinal_g_mV_m_per_N": 19.3, "largest_thickness_coupling_k2_percent": 0.4, "largest_shear_thickness_coupling_k2_percent": 0.7, "largest_clamped_film_e31f_C_per_m2": 0.37, "largest_harvesting_figure_GPa": 1.4, "e_C_per_m2": {"e11": 0.22, "e14": 0.06, "e15": -0.05, "e22": -0.03, "e31": -0.26, "e33": 0.14}, "d_pC_per_N": {"d11": 1.5, "d14": 0.9, "d15": -0.7, "d22": -0.2, "d31": -1.3, "d33": 1.6}, "elastic_constants_GPa": {"C11": 245, "C12": 91.9, "C13": 116, "C33": 279, "C44": 72.5, "C14": -3.8, "C15": 1.6}}, "ground_state": {"method": "r²SCAN+U", "program": "dft", "energy_above_hull_meV_per_atom": 0, "magnetic_order": "ferromagnetic", "kind_of_order_is_decided_in_this_method": false}, "notes_on_the_results": {"notes": ["The longitudinal e is largest in size along (x, y, z) = (0.44, 0.84, 0.32), at −0.29 C/m². Of that, +0.22 comes from the electrons with the atoms held, and −0.51 from the atoms' shifts, to which the vibration at 180 cm⁻¹ (47% O and 41% Ce, by kinetic energy) gives −0.35.", "A plate's most nearly longitudinal thickness vibration has a coupling k² of up to 0.4%, with the plate's normal along (x, y, z) = (0.45, 0.84, 0.30). Along it, the static permittivity with the cell held is 10.5, and the stiffness against stretching is 246 GPa. A shear thickness vibration's k² is up to 0.7%, with the normal along (x, y, z) = (0.21, 0.74, 0.64). Its motion is along (x, y, z) = (0.71, 0.38, −0.60), with an e of 0.22 C/m² in size and a stiffness at zero field of 72.0 GPa. The static permittivity along that normal is 10.7.", "In a film that its substrate holds in the plane, the transverse coefficient e₃₁,f, which is the charge on its faces for a stretch in the plane, is up to 0.37 C/m² in size, with the film's normal along (x, y, z) = (0.44, 0.00, 0.90). With that normal, e₃₁,f is −0.37 C/m² for a stretch along (x, y, z) = (0.01, 1.00, 0.00), against −0.10 for one across that. Of the −0.37, +0.17 comes from the electrons with the atoms held, and −0.54 from the atoms' shifts. The harvesting figure e₃₁,f²/ε is up to 1.4 GPa, with the normal along (x, y, z) = (−0.26, 0.39, 0.88), where the film's relative permittivity is 11.0.", "In size, the largest longitudinal d is 1.8 pC/N, along (x, y, z) = (0.45, 0.85, 0.28). The largest voltage coefficient g of a plate with electrodes on its faces, which is d over the free crystal's permittivity, both along its normal, is 19.3 mV m/N, along (x, y, z) = (0.45, 0.85, 0.27). The largest shear coefficient of any cut is 3.3 pC/N in size, with the field along (x, y, z) = (0.23, 0.59, 0.77), and the shear in a plane that contains the field. The hydrostatic coefficient, which is the polarisation that an equal pressure on all sides gives, is 1.0 pC/N in size. For a field along the polar axis, in whichever sense gives the larger result, the least of the three principal strain coefficients is −1.3 pC/N.", "For comparison, the crystal was relaxed again and calculated wholly in PBEsol, with a U of 4 eV on Ce. Its volume there is 0.5% smaller. Its gap on the k-mesh is then 3.97 eV. That gives a largest longitudinal e of 0.26 C/m² and d of 1.7 pC/N. That relaxation, and any run in PBEsol with phonons or Berry phases, count in this record's times, but not in its values.", "The remaining notes are on the crystal's structure and ground state.", "The magnetic order is undecided, since the lowest states are too close to rank with confidence."]}, "run_times": {"this_property": ["r²SCAN+U finite-difference Γ-point phonons with their ground state (24 atoms, 4×4×4 k-mesh, spin-polarised): 45 min on 16 vCPUs (AMD EPYC).", "r²SCAN+U single point with Berry-phase polarisation, 54 runs (24 atoms, 5×5×5 k-mesh, spin-polarised): 77 s to 4.4 min each on 16 vCPUs (AMD EPYC), summing to 2.8 h.", "HSE06 single point (24 atoms, 18 k-points, spin-polarised): 6.5 min on 16 vCPUs (AMD EPYC).", "HSE06 DFPT permittivity and Born charges with their ground state (24 atoms, 18 k-points, spin-polarised): 22 min on 32 vCPUs (AMD EPYC).", "PBEsol+U single point, 4 runs (24 atoms, spin-polarised): from 25 s (3×3×3 k-mesh, light settings) to 5.7 min (4×4×4 k-mesh) on 4 vCPUs (AMD EPYC), summing to 7.6 min.", "PBEsol+U single point (24 atoms, 150 k-points, spin-polarised): 50 s on 16 vCPUs (AMD EPYC).", "PBEsol+U search for the lowest filling of the orbitals, 2 runs (24 atoms, 12 k-points, spin-polarised, light settings): 17 s to 2.6 min each on 4 vCPUs (AMD EPYC).", "PBEsol+U relaxation (24 atoms, 4×4×4 k-mesh, spin-polarised, 10 steps): 2.1 min on 16 vCPUs (AMD EPYC).", "PBEsol+U single point with band energies, 2 runs (24 atoms, 150 k-points, spin-polarised): 53 s (bands at 50 k-points) and 53 s (bands at 37 k-points) on 16 vCPUs (AMD EPYC).", "PBEsol+U DFPT Γ-point phonons, permittivity and Born charges with their ground state (24 atoms, 4×4×4 k-mesh, spin-polarised): 41 min on 16 vCPUs (AMD EPYC).", "PBEsol+U single point with Berry-phase polarisation (24 atoms, 4×4×4 k-mesh, spin-polarised): 2.0 min on 4 vCPUs (AMD EPYC).", "PBEsol+U single point with Berry-phase polarisation, 4 runs (24 atoms, 4×4×4 k-mesh, spin-polarised): 88 s to 1.9 min each on 16 vCPUs (AMD EPYC), summing to 6.7 min.", "Together these used 86 vCPU-hours."]}}